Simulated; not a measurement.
{"material": "AlN with B on 4.17% of the cation sites, as a (0001) film at -3% biaxial strain", "wanted": "its permittivity, stiffness and piezoelectric constants", "series": ["AlN with 2 B on cation sites, in a cell of 48 formula units, as a film: the strain changes", "AlN with n B on cation sites, in a cell of 48 formula units, as a film at -3% strain: the number n changes"], "method": "Plane-wave PAW DFT in our DFT code, at 0 K, in a neutral periodic cell of 48 formula units, Al46B2N48, with a smooth cutoff centred at 570 eV (510 in HSE06). Structures were searched with the learned potential PET-MAD, and relaxed on the forces of r²SCAN+rVV10. The cations are in one fixed quasi-random arrangement. The film is a bulk cell with no surfaces, whose plane is held at this strain from the same composition's stress-free wurtzite phase (positive is tensile). Its height is free. Values in r²SCAN, PBEsol and LDA are each relaxed again in that functional, on its own lattice. Gaps are between the last filled and the first empty level on four k-points that include Γ, after a search for lower electronic states, and HSE06's are on the r²SCAN+rVV10 structures. Optical permittivities and Born charges are by perturbation theory, on k-points that our DFT code refines. The ions' harmonic response, the stiffness and the Berry phases are by finite differences on the k-point (¼, ¼, ¼).", "definitions": "Permittivities are relative and at fixed strain, stiffnesses are at fixed field, and piezoelectric constants are the proper ones. All are those of one domain, with no part from moving walls, hopping defects or a change of phase. Axis 3 is c, from a cation to the anion that it bonds along c, and the tensors are averaged about it. d33f = e33/C33 and e31f = e31 − e33·C13/C33 are a clamped film's, kt² = e33²/(e33² + ε₀·ε33·C33), and the sound speed is the longitudinal one at open circuit. Stiffnesses are the slopes of the stress in the strained state, and C13 is that of σ3. The effective polar frequency is that at which one vibration with all the Born charges' strength would give the ions' part of the permittivity. The shifts are means along axis 3, for a field or a strain along it, and linearity is tested only there. Coordinations are Hoppe's effective ones.", "known_errors": ["Mean errors of r²SCAN+rVV10 against measurements at room temperature, with marks that were set beforehand: undoped wurtzites' stiffness, 5% on 15 values (mark 10%); undoped wurtzites' piezoelectric constants, 17% on 6 values (mark 20%); undoped wurtzites' static permittivity, 8% on 5 values (mark 15%); AlScN's stiffness, 5% on 14 values (mark 10%) and 8% on 6 changes with doping (mark 50%); AlScN's piezoelectric constants e, 10% on 11 values (mark 20%) and 22% on 2 changes with doping (mark 50%); AlScN's piezoelectric constants d, 13% on 7 values (mark 30%); d33 in wurtzite alloys other than AlScN, 57% on 4 values (mark 30%), which misses; their gain in d33, 37% on 6 changes with doping (mark 50%); AlN alloys' coupling, 36% on 7 values (mark 30%) and 65% on 2 changes with doping (mark 50%), which misses; AlN alloys' sound speed, 6% on 5 values (mark 7%) and 20% on 3 changes with doping (mark 50%); AlN alloys' static permittivity, 19% on 8 values (mark 20%); wurtzites' optical permittivity, 12% on 11 values (mark 10%) and 37% on 5 changes with doping (mark 50%), which misses.", "For AlN and its alloys alone, the sizes were off by these amounts: static permittivity −35 to +15% (9 values); constants e −13 to +24% (14 values); constants d −22 to +28% (9 values); coupling −4 to +94% (7 values); stiffness −16 to +14% (19 values); optical permittivity −6 to −3% (3 values).", "Most alloys' measured values are films' or resonators', and laboratories differ by up to about half, so that error may not all be the method's. Strained films, GaN's piezoelectric constants and hosts other than AlN, GaN and ZnO weren't checked against measurements.", "Against denser k-meshes, in three alloys, the semilocal permittivities, stiffnesses and e33 moved by 0.2% at most, and the shears' e by under 2%.", "In 8 polar cells VASP, along our DFT code's patterns of shifts, differed on average by 12.6% in the ions' part of ε33, 1.2% in e33 and 0.3% in C33.", "In 12 nitride alloys, the standard deviation between two or three quasi-random arrangements was 0 to 8% in e33, 1 to 12% in d33f and 0 to 5% in ε33."], "phases": {"wurtzite": {"static_permittivity_33": {"r²SCAN+rVV10": 8.89, "r²SCAN": 8.93, "PBEsol": 9.43, "LDA": 9.17}, "static_permittivity_11": {"r²SCAN+rVV10": 7.5, "r²SCAN": 7.51, "PBEsol": 7.98, "LDA": 7.8}, "optical_permittivity_33": {"r²SCAN+rVV10": 4.43, "r²SCAN": 4.42, "PBEsol": 4.82, "LDA": 4.72}, "optical_permittivity_11": {"r²SCAN+rVV10": 4.16, "r²SCAN": 4.15, "PBEsol": 4.51, "LDA": 4.42}, "e33_C_per_m2": {"r²SCAN+rVV10": 0.93, "r²SCAN": 0.88, "PBEsol": 1.01, "LDA": 1.08}, "e31_C_per_m2": {"r²SCAN+rVV10": -0.75, "r²SCAN": -0.73, "PBEsol": -0.79, "LDA": -0.81}, "e15_C_per_m2": {"r²SCAN+rVV10": -0.51, "r²SCAN": -0.49, "PBEsol": -0.54, "LDA": -0.57}, "d33f_pm_per_V": {"r²SCAN+rVV10": 1.93, "r²SCAN": 1.85, "PBEsol": 2.26, "LDA": 2.29}, "e31f_C_per_m2": {"r²SCAN+rVV10": -0.97, "r²SCAN": -0.94, "PBEsol": -1.04, "LDA": -1.09}, "thickness_coupling_kt2_percent": {"r²SCAN+rVV10": 2.2, "r²SCAN": 2.0, "PBEsol": 2.7, "LDA": 3.0}, "C33_GPa": {"r²SCAN+rVV10": 480, "r²SCAN": 477, "PBEsol": 448, "LDA": 470}, "C11_GPa": {"r²SCAN+rVV10": 479, "r²SCAN": 478, "PBEsol": 443, "LDA": 464}, "C12_GPa": {"r²SCAN+rVV10": 191, "r²SCAN": 188, "PBEsol": 184, "LDA": 193}, "C13_GPa": {"r²SCAN+rVV10": 115, "r²SCAN": 113, "PBEsol": 114, "LDA": 120}, "C44_GPa": {"r²SCAN+rVV10": 112, "r²SCAN": 113, "PBEsol": 100, "LDA": 104}, "sound_speed_along_c_km_per_s": {"r²SCAN+rVV10": 11.93, "r²SCAN": 11.9, "PBEsol": 11.61, "LDA": 11.77}, "gap_eV": {"r²SCAN+rVV10": 5.3, "r²SCAN": 5.31, "PBEsol": 4.48, "LDA": 4.67, "HSE06": 6.07}, "lattice_constants_A": {"r²SCAN+rVV10": [2.99, 5.018], "r²SCAN": [2.993, 5.023], "PBEsol": [2.998, 5.033], "LDA": [2.975, 4.994]}, "what_explains_them_in_r²SCAN+rVV10": {"c_over_a": 1.678, "mean_u": 0.3736, "least_and_most_buckling_of_a_column_A": [0.61, 0.74], "volume_per_cation_site_A3": 19.42, "density_g_per_cm3": 3.446, "by_element": {"Al": {"coordination": 4.0, "bond_A": 1.857, "bader_charge_e": 2.5, "born_charge_11_33_e": [2.52, 2.66], "shift_against_N_pm_per_MV_per_cm": 0.18, "shift_against_N_pm_per_percent_of_strain": 0.74}, "B": {"coordination": 4.0, "bond_A": 1.638, "bader_charge_e": 2.22, "born_charge_11_33_e": [2.32, 2.41], "shift_against_N_pm_per_MV_per_cm": 0.22, "shift_against_N_pm_per_percent_of_strain": -0.59}, "N": {"coordination": 3.9, "bond_A": 1.841, "bader_charge_e": -2.49, "born_charge_11_33_e": [-2.51, -2.65]}}, "mean_stress_in_the_plane_GPa": -16.9, "effective_polar_frequency_11_33_per_cm": [728, 664], "ions'_part_of_the_permittivity_33": {"linear": 4.46, "between fields of ±1 MV/cm": 4.46}, "with_the_ions_clamped": {"e33_C_per_m2": -0.58, "C33_GPa": 552}, "ions'_part_of_e33_C_per_m2": {"linear": 1.51, "between strains of ±0.5%": 1.51}}}}, "changes": {"from": "AlN with B on 4.17% of the cation sites, as a (0001) film at 0% biaxial strain", "the wurtzite phase's static permittivity along c": {"r²SCAN+rVV10": -0.43, "r²SCAN": -0.42, "PBEsol": -0.51, "LDA": -0.5, "methods_agree_on_the_sign": "yes"}, "the wurtzite phase's e33, in C/m²": {"r²SCAN+rVV10": -0.54, "r²SCAN": -0.54, "PBEsol": -0.55, "LDA": -0.54, "methods_agree_on_the_sign": "yes"}, "the wurtzite phase's d33 with its plane clamped, in pm/V": {"r²SCAN+rVV10": -1.81, "r²SCAN": -1.78, "PBEsol": -2.04, "LDA": -1.98, "methods_agree_on_the_sign": "yes"}, "the wurtzite phase's thickness coupling kt², in %": {"r²SCAN+rVV10": -4.0, "r²SCAN": -3.9, "PBEsol": -4.4, "LDA": -4.5, "methods_agree_on_the_sign": "yes"}, "the wurtzite phase's C33, in GPa": {"r²SCAN+rVV10": 88, "r²SCAN": 85, "PBEsol": 86, "LDA": 91, "methods_agree_on_the_sign": "yes"}}, "r²SCAN+rVV10_structure_of_the_wurtzite_phase": {"cell_A": [[8.97, 0.0, 0.0], [0.0, 10.357, 0.0], [0.0, 0.0, 10.036]], "fractional_positions": {"Al": "0.0004 0.9987 0.0001; 0.1680 0.2483 0.0003; 0.9978 0.1661 0.2499; 0.1673 0.4147 0.2506; 0.0033 0.0005 0.5004; 0.1684 0.2437 0.5006; 0.9993 0.1665 0.7512; 0.1668 0.4157 0.7506; 0.0004 0.5002 0.0007; 0.1671 0.7517 0.9999; 0.9969 0.6666 0.2506; 0.1702 0.9182 0.2544; 0.0025 0.5006 0.5006; 0.1713 0.7540 0.5010; 0.9994 0.6676 0.7502; 0.1691 0.9183 0.7439; 0.3342 0.9991 0.9983; 0.4994 0.2499 0.0000; 0.3355 0.1620 0.2536; 0.5010 0.4212 0.2509; 0.4983 0.2451 0.5009; 0.3337 0.1638 0.7444; 0.5012 0.4170 0.7501; 0.3334 0.5000 0.0003; 0.5032 0.7497 0.0034; 0.3375 0.6658 0.2503; 0.5008 0.9146 0.2544; 0.3331 0.4988 0.5013; 0.4981 0.7527 0.4945; 0.3347 0.6670 0.7506; 0.4978 0.9166 0.7431; 0.6654 0.9993 0.9997; 0.8326 0.2513 0.0006; 0.6666 0.1677 0.2506; 0.8315 0.4230 0.2512; 0.6625 0.0011 0.5009; 0.8333 0.2515 0.5006; 0.6669 0.1667 0.7509; 0.8321 0.4184 0.7498; 0.6662 0.5040 0.0045; 0.8298 0.7480 0.0043; 0.8289 0.9125 0.2508; 0.6645 0.5031 0.4941; 0.8310 0.7489 0.4946; 0.6662 0.6671 0.7485; 0.8329 0.9152 0.7500", "B": "0.3339 0.9999 0.4985; 0.6657 0.6677 0.2493", "N": "0.9986 0.9961 0.1887; 0.1685 0.2465 0.1883; 0.9987 0.1665 0.4363; 0.1683 0.4122 0.4377; 0.9990 0.0000 0.6869; 0.1661 0.2490 0.6869; 0.9992 0.1664 0.9385; 0.1668 0.4158 0.9376; 0.0014 0.5000 0.1873; 0.1672 0.7513 0.1883; 0.0034 0.6694 0.4371; 0.1851 0.9263 0.4443; 0.0006 0.5004 0.6877; 0.1674 0.7497 0.6874; 0.9990 0.6679 0.9388; 0.1678 0.9178 0.9325; 0.3363 0.9968 0.1841; 0.4996 0.2524 0.1882; 0.3339 0.1469 0.4439; 0.4980 0.4131 0.4371; 0.3338 0.9997 0.6661; 0.5006 0.2501 0.6871; 0.3341 0.1651 0.9330; 0.5018 0.4174 0.9384; 0.3326 0.4999 0.1865; 0.5182 0.7425 0.1951; 0.3329 0.6651 0.4362; 0.4820 0.9262 0.4436; 0.3334 0.4998 0.6882; 0.5007 0.7490 0.6820; 0.3348 0.6677 0.9388; 0.4993 0.9153 0.9329; 0.6652 0.0002 0.1876; 0.8316 0.2544 0.1875; 0.6673 0.1671 0.4368; 0.8339 0.4191 0.4373; 0.6671 0.0002 0.6872; 0.8332 0.2510 0.6878; 0.6667 0.1664 0.9377; 0.8315 0.4186 0.9382; 0.6657 0.5198 0.1951; 0.8149 0.7402 0.1946; 0.6639 0.6696 0.4167; 0.8325 0.9175 0.4372; 0.6661 0.5016 0.6824; 0.8323 0.7492 0.6828; 0.6662 0.6671 0.9342; 0.8330 0.9147 0.9385"}}, "run_times": ["one phase's search with PET-MAD, and its r²SCAN+rVV10 relaxations in our DFT code (96 atoms): 122 s on 4 vCPUs (AMD EPYC).", "one phase's search with PET-MAD, and its r²SCAN+rVV10 relaxations in our DFT code (96 atoms): 98 s on 8 vCPUs (AMD EPYC).", "one phase's r²SCAN+rVV10 relaxations in our DFT code as a clamped film, with starts and steps from PET-MAD (96 atoms): 108 s on 4 vCPUs (AMD EPYC).", "r²SCAN+rVV10 relaxations and responses to fields and strains, for 1 phase, in our DFT code (96 atoms): 630 s on 8 vCPUs (AMD EPYC).", "the phases relaxed again in r²SCAN, in our DFT code, with steps from PET-MAD (96 atoms): 68 s on 4 vCPUs (AMD EPYC).", "r²SCAN relaxations and responses to fields and strains, for 1 phase, in our DFT code (96 atoms): 467 s on 8 vCPUs (AMD EPYC).", "the phases relaxed again in PBEsol, in our DFT code, with steps from PET-MAD (96 atoms): 55 s on 4 vCPUs (AMD EPYC).", "PBEsol relaxations and responses to fields and strains, for 1 phase, in our DFT code (96 atoms): 261 s on 8 vCPUs (AMD EPYC).", "the phases relaxed again in LDA, in our DFT code, with steps from PET-MAD (96 atoms): 45 s on 4 vCPUs (AMD EPYC).", "LDA relaxations and responses to fields and strains, for 1 phase, in our DFT code (96 atoms): 234 s on 8 vCPUs (AMD EPYC).", "HSE06 single points in our DFT code, with a search for lower electronic states (96 atoms): 13 s on one H200."]}